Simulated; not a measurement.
{"material": "amorphous Sn₆₉Zn₂₅Ga₆ oxide", "nominal_atomic_percent": {"Ga": 2.21, "O": 63.24, "Sn": 25.37, "Zn": 9.19}, "how_its_cells_were_made": "The learned potential PET-MAD-S 1.6 cooled 6 melts of about 98 atoms (starting temperature 3300 to 4100 K) at 72 to 220 K/ps, with its pressure corrected to DFT's, to 45% of their starting temperature, and then to 300 K in a few ps. VASP, in r²SCAN+rVV10 without spin, then relaxed each glass's atoms and volume at 0 K. Springs kept the hot anions from pairing. So fast a quench leaves more disorder than a real glass has, and the composition may really crystallise or unmix.", "cell": "Number 1 of 6. One cell's values scatter about the glass's.", "atoms_in_the_cell": {"Ga": 2, "O": 62, "Sn": 25, "Zn": 9}, "structure": {"method": "A learned potential's quench, last relaxed in r²SCAN+rVV10 by our DFT code.", "cubic_cell_side_angstrom": 10.617, "positions_angstrom": {"Ga": [[9.25, 2.48, 3.38], [2.5, 6.49, 2.19]], "O": [[1.71, 3.62, 0.15], [7.61, 10.14, 4.91], [8.62, 10.51, 10.32], [9.13, 3.05, 1.26], [6.52, 1.58, 1.11], [2.43, 2.47, 7.45], [9.48, 9.12, 7.28], [0.53, 9.09, 9.48], [6.43, 4.17, 10.24], [7.34, 2.52, 3.35], [5.85, 9.99, 9.61], [4.02, 6.97, 3.18], [9.55, 6.62, 4.59], [0.74, 4.08, 5.5], [1.85, 8.03, 1.22], [1.71, 4.89, 2.92], [0.05, 1.32, 9.87], [3.84, 10.61, 1.0], [5.35, 6.65, 8.89], [8.84, 4.49, 3.57], [9.66, 8.26, 1.9], [5.36, 3.92, 2.36], [3.28, 8.4, 9.25], [8.6, 1.0, 7.34], [6.7, 9.48, 1.96], [6.41, 9.35, 7.17], [0.44, 2.65, 2.95], [9.02, 0.66, 2.71], [7.66, 6.86, 6.46], [0.18, 3.5, 8.39], [0.11, 9.47, 4.59], [6.06, 4.92, 5.0], [1.42, 7.34, 3.67], [5.22, 9.0, 4.22], [8.53, 3.92, 6.64], [10.37, 5.86, 1.27], [0.45, 0.73, 7.03], [7.6, 5.63, 1.42], [4.48, 0.8, 7.15], [3.94, 2.53, 9.99], [5.16, 1.07, 3.63], [6.46, 2.25, 5.83], [1.33, 6.56, 9.51], [2.41, 1.29, 4.79], [5.79, 7.51, 0.61], [4.9, 7.32, 6.13], [3.06, 2.52, 2.49], [2.52, 0.38, 9.07], [7.22, 7.18, 3.7], [8.42, 7.67, 9.84], [3.77, 3.77, 5.1], [1.11, 10.59, 1.5], [8.21, 5.39, 8.78], [6.46, 1.92, 8.69], [9.67, 1.78, 5.06], [0.24, 6.65, 7.05], [3.06, 5.24, 7.98], [5.42, 4.19, 7.55], [2.7, 6.32, 5.57], [2.69, 9.49, 3.49], [3.47, 5.64, 0.79], [2.5, 9.11, 6.47]], "Sn": [[4.36, 5.38, 6.35], [0.7, 9.06, 2.78], [8.0, 5.3, 5.24], [6.96, 6.24, 10.15], [7.19, 3.76, 8.3], [5.52, 3.07, 4.25], [9.79, 10.48, 8.76], [2.53, 0.52, 6.75], [7.13, 3.57, 1.44], [3.4, 6.4, 9.6], [6.66, 8.3, 5.49], [6.51, 0.71, 7.01], [3.39, 8.13, 4.85], [10.2, 2.73, 6.7], [0.34, 4.01, 1.48], [7.04, 0.48, 2.98], [2.24, 9.65, 10.58], [3.32, 0.62, 2.91], [5.7, 7.83, 2.53], [9.51, 10.45, 5.69], [0.76, 6.13, 5.17], [2.05, 3.21, 4.13], [5.21, 1.03, 10.36], [8.97, 6.5, 2.61], [1.72, 2.26, 9.34]], "Zn": [[7.32, 9.19, 0.08], [5.13, 8.61, 8.48], [10.47, 7.47, 0.01], [8.97, 7.23, 7.89], [9.79, 0.84, 0.96], [1.4, 8.1, 7.93], [3.79, 3.71, 1.07], [1.0, 5.2, 8.21], [4.32, 2.69, 7.9]]}}, "density": {"method": "The volume that VASP's r²SCAN+rVV10 gave after the learned potential's quench.", "known_error": "It was 4% from the measured density (root mean square) in 45 oxide glasses and dense films.", "g_per_cm3": 6.5}, "thermal_conductivity": {"method": "Calculated by the harmonic theory of Allen and Feldman, in r²SCAN+rVV10 without spin, by our plane-wave PAW DFT code. That relaxed the cell's atoms again at its volume, to 0.003 eV/Å, and found its force constants by perturbation theory, at 500 eV and Γ. They were interpolated to 4×4×4 wavevectors, with the long-ranged forces of the Born charges. A mode's diffusivity sums its couplings to the others by the heat flux, and we gave that sum's delta function a Gaussian's standard deviation of 1.1 meV, which is four spacings of the lower half of the modes. The modes have Bose–Einstein statistics, and the structure is frozen at every temperature. Anharmonicity, the long free paths of sound waves, any electrons' heat and a film's interfaces are left out.", "known_error": "It usually reads low, and it failed its check on films. For about 55 bulk oxide glasses at room temperature, it gave a median 0.8 of the measured value, and 0.65 to 1.1 for eight in ten. About a quarter of those were measured as diffusivities, which we multiplied by our own heat capacities. For 19 oxide and nitride films the median was 0.8 too, but that range was 0.5 to 1.6, and it predicted the changes between one laboratory's films no better than assuming none. In–Zn and In–Ga–Zn oxides read 0.45 to 0.75, and no oxide of Hf or Zr could be checked. Other temperatures are nearly unchecked, and the cold values can be much lower still, as Si₃N₄'s was at 100 K.", "at_300_k_w_per_m_k": 0.837, "along_x_y_and_z_at_300_k_w_per_m_k": [0.799, 0.877, 0.836], "by_temperature_w_per_m_k": {"100 K": 0.458, "150 K": 0.61, "200 K": 0.715, "250 K": 0.787, "300 K": 0.837, "400 K": 0.898, "500 K": 0.932, "600 K": 0.952}}, "dielectric_response": {"method": "Perturbation theory in r²SCAN+rVV10 by our DFT code, on a shifted 2×2×2 mesh, with the ions' part from the harmonic modes at Γ. One soft mode can dominate that part in a cell.", "known_error": "These weren't themselves checked against measurements. In 356 oxide cells both constants were a median 2% above those of a method in VASP, whose static constant erred by about 25% against measured oxides. That one was 1.6 to 1.8 times too high for five of nine films with much La or Zr, and only 0.4 to 0.6 of the four highest measured constants, those of Nb₂O₅, SrTa₂O₆, LaLuO₃ and a bismuth borate.", "electronic_dielectric_constant": 4.39, "static_dielectric_constant": 16.3, "mean_born_charges_e": {"Ga": 3.22, "O": -2.08, "Sn": 4.08, "Zn": 2.3}}, "notes_on_the_results": {"remarks": ["1 of the 6 melts showed Bragg peaks at first, and ended amorphous only when cooled again, faster."]}, "run_times": ["r²SCAN+rVV10 relaxation, perturbation theory with a field and Allen–Feldman sums in our DFT code (98 atoms): 624 s on 16 vCPUs (AMD EPYC)."]}